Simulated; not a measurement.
{"formula": "SrIrGe3", "space_group": "I4mm", "property": "optical response and colour of a metal", "method": {"name": "r²SCAN", "program": "dft", "known_error": "In our tests on 21 metals, its reflectance near 633 nm missed the measured one by 4 percentage points in the median, but by 19 to 28 in copper, TiN and AuAl₂, and in an earlier test by 38 in VN."}, "notes": ["The spectrum is that of independent particles, without local fields or spin–orbit coupling. The free electrons' damping isn't calculated, but taken as 0.1 eV. The transitions between bands are smeared by 0.1 eV, and their lifetimes, which would smooth peaks and dips, are left out.", "A reflectance is a flat surface's at normal incidence, and the colour is that of its mirror reflection in daylight. They and ε are means over polarisations. The film is free-standing and has that mean ε, and the sunlight is AM1.5G. The sphere is far smaller than the wavelength, and a value for a range is a mean over photon energy. The dip is the lowest clear local minimum from 390 to 750 nm, and its place is only rough.", "The lowest plasmon is taken as the first energy at which ε₁ rises through zero with an ε₂ under 2, or under 5 if that zero is sharp. The strongest peak of energy loss can lie far higher. Over 8 eV ε₁ often grazes zero, so the plasmon can be many eV wide, and another zero could have counted. Its energy hasn't been tested against measurement."], "values": {"unscreened_plasma_energy_of_free_electrons_eV": 4.09, "least_unscreened_plasma_energy_over_polarisations_eV": 3.74, "polarisation_of_plasmon_and_onset": "along c", "lowest_plasmon_eV": 16.0, "interband_onset_eV": null, "reflectance_percent": {"450 nm": 42, "550 nm": 50, "633 nm": 62, "650 nm": 63}, "permittivity_at_633_nm": {"ε1": -8.5, "ε2": 14}, "dip_in_reflectance": {"wavelength_nm": 460, "reflectance_percent": 42}, "interband_ε2": {"0.5 eV": 40, "0.75 eV": 36, "1 eV": 37, "1.25 eV": 39, "1.5 eV": 39, "2 eV": 13, "3 eV": 15, "5 eV": 9.0}, "plasmonic_quality_−ε1/ε2_at_633_nm": 0.61, "colour_CIELAB": {"L*": 77, "a*": 6, "b*": 9, "C*": 11}, "sunlight_absorbed_by_an_opaque_piece_percent": 41, "daylight_through_a_10_nm_film_percent": 36, "width_of_hyperbolic_range_eV": 0.0, "absorption_of_a_small_sphere_in_water_um2_per_um3": {"400 to 700 nm": 18, "700 to 1350 nm": 4.3}, "mean_interband_ε2_from_800_to_2500_nm": 39}, "structure": {"cell": {"a": 4.48, "c": 10.095}, "sites": [["Sr", "2a", 0, 0, 0], ["Ir", "2a", 0, 0, 0.3499], ["Ge", "2a", 0, 0, 0.5879], ["Ge", "4b", 0, 0.5, 0.2462]], "relaxed_in": "r²SCAN", "starting_structure": "a calculated one from the Materials Project"}, "ground_state": {"method": "r²SCAN", "program": "dft", "energy_above_hull_meV_per_atom": 0, "magnetic_order": "none"}, "notes_on_the_results": {"notes": ["The free electrons' plasma energy is 4.09 eV (3.7 across c and 4.7 along c). The plasmon is given for light polarised along c, where the crystal conducts best. That polarisation's ε₁ first rises through zero at 1.16 eV, but with an ε₂ of 22 that is too damped to count as a plasmon. The lowest zero that is sharp, or has little loss, is the plasmon at 16.00 eV.", "Up to 8 eV, the mean ε₂ of the transitions between bands has local peaks of 46 at 1.4 eV and 15 at 3.1 eV. For light polarised along c, the ε₂ of the transitions between bands is already over 1 at 0.3 eV, the lowest energy that is looked at, so no onset is given. A clear window, in which it stays under 1 just above the plasmon, is looked for only where the plasmon lies under 5 eV.", "At 633 nm, by axis, ε is −13 + 15i across c and −0.04 + 13i along c. Depending on the polarisation, it reflects 70% across c and 47% along c, a contrast of 23 points.", "The absorption of a small sphere of it in water has no strong, clear peak between 0.5 and 5 eV, but rises to 55 μm² per μm³ by 5 eV. The sphere's plasmon needs ε₁ near −3.5 and a small ε₂.", "From 0.49 eV to 1.15 eV, ε₁ is negative for one polarisation and positive for another, and that is the widest of several such stretches. But to count as hyperbolic it has to be larger in size than ε₂ in both, and no such range is 0.05 eV wide. Within that stretch it comes nearest at 0.79 eV, where ε is 15 + 46i across c and −9.6 + 29i along c."]}, "run_times": {"this_property": ["r²SCAN single point with independent-particle optics (5 atoms, 600 k-points, 40 empty bands): 5.5 min on 4 vCPUs (Intel Xeon)."]}}